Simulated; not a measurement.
{"formula": "C7H5ClN2O", "space_group": "P2_1/c", "property": "spin–orbit splittings at the band edges", "method": {"name": "r²SCAN with spin–orbit coupling", "program": "dft", "known_error": "In our tests on 11 semiconductors with no atom heavier than tellurium, r²SCAN's split-off energies were typically 5% under the measured ones (in Carrier and Wei, arXiv:cond-mat/0403409), while its gaps are usually too narrow, and its spin splittings have had only one test against measurement (Sakano et al., arXiv:1205.3005)."}, "notes": ["The bands, and so the gap, were made self-consistent with spin–orbit coupling, with no atom moved.", "The crystal has an inversion, which with time reversal keeps every level twofold, so no band's spins are split.", "Coordinates of k are in the reciprocal axes of the conventional cell.", "The remaining notes are on the crystal's structure and ground state.", "In a crystal of molecules, the gap in r²SCAN+rVV10 was typically 35 to 45% narrower than by G₀W₀ in our tests."], "structure": {"cell": {"a": 9.281, "b": 3.67, "c": 19.954, "beta": 105.68}, "sites": [["C", "4e", 0.061, 0.182, 0.1186], ["C", "4e", 0.1005, 0.4351, 0.6877], ["C", "4e", 0.1675, 0.14, 0.0831], ["C", "4e", 0.2414, 0.5849, 0.7167], ["C", "4e", 0.294, 0.1301, 0.0065], ["C", "4e", 0.3083, 0.5145, 0.6115], ["C", "4e", 0.3484, 0.6317, 0.6803], ["H", "4e", 0.0474, 0.7001, 0.9055], ["H", "4e", 0.0219, 0.0918, 0.2187], ["H", "4e", 0.2419, 0.172, 0.4083], ["H", "4e", 0.4219, 0.1381, 0.9382], ["H", "4e", 0.4562, 0.7543, 0.7039], ["O", "4e", 0.1589, 0.2352, 0.0152], ["N", "4e", 0.3157, 0.1795, 0.9441], ["N", "4e", 0.3862, 0.5195, 0.5613], ["Cl", "4e", 0.2861, 0.7261, 0.8035]], "relaxed_in": "r²SCAN+rVV10", "starting_structure": "a measured one from the Crystallography Open Database"}, "values": {"r²SCAN_gap_without_the_coupling_eV": 3.45, "r²SCAN_gap_with_the_coupling_eV": 3.45, "valence_top_at": "near k = (0.25, 0, 0.17)", "conduction_bottom_at": "near k = (0.5, 0.47, 0)", "valence_spin_splitting_meV": 0, "valence_spin_splitting_coefficient_α_eV_Å": 0, "conduction_spin_splitting_meV": 0, "conduction_spin_splitting_coefficient_α_eV_Å": 0}, "ground_state": {"method": "r²SCAN+rVV10", "program": "dft", "energy_above_hull_meV_per_atom": 281, "magnetic_order": "none"}, "notes_on_the_results": {"notes": ["Without the coupling, neither edge is a threefold level that lies clear of the other bands, so no split-off energy is given."]}, "run_times": {"this_property": ["r²SCAN single point, 2 runs (64 atoms): 13 s (18 k-points) and 20 s (72 k-points) on 16 vCPUs (Intel Xeon).", "r²SCAN single point with band energies, 3 runs (64 atoms, 18 k-points): from 12 s (bands at 38 k-points) to 14 s (bands at 67 k-points) on 16 vCPUs (AMD EPYC), summing to 38 s.", "r²SCAN+SOC single point with band energies (64 atoms, 18 k-points, with a search for the band edges over many further k-points): 17 s on 16 vCPUs (AMD EPYC).", "Together these used 23 vCPU-minutes."]}}